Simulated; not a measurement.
{"formula": "BiTiNbO6", "space_group": "P1", "property": "relaxed structure and formation energy", "method": {"name": "r²SCAN", "program": "dft", "known_error": "On oxides and halides in our tests, it missed measured formation enthalpies by 0.07 eV per atom and volumes by 1% on average. Its competing phases and elements may have used any of our builds. Put on one zero, their energies agreed within 0.13 meV per atom in nine of ten, but about one magnetic run in fifty ended in another state."}, "notes": ["A learned potential took the relaxation's first steps, and DFT finished it. No distortion of lower symmetry was looked for, except any that an order of spins or orbitals brings, so the crystal may be unstable against one.", "The values with spin–orbit coupling rest on a further run, with no atom moved. All the others leave it out. In our tests on four compounds of Pb, formation energies lay 0.12 eV per atom below measured enthalpies on average without the coupling, and 0.03 below with it.", "The hull is built from a list of measured and predicted phases of these elements, in the same method. Most of those were relaxed by a learned potential and then loosely by DFT, which in a few left the potential's cell as it was.", "In our tests the cohesive energies of 22 transition metals missed by 0.4 eV per atom on average, and a compound carries its elements' errors in proportion.", "Without spin–orbit coupling, which lowers free atoms of Tl, Pb, Bi and Po, the cohesive energy is too high.", "A label such as Bi1 counts that element's sites, in the structure's order.", "Our list of phases has no other structure of this formula, so none was compared.", "The relaxed crystal is itself among the listed phases, one from the Materials Project.", "With spin–orbit coupling a gap in r²SCAN is usually too narrow, so it needn't be nearer the real one than the gap without."], "values": {"formation_energy_eV_per_atom": -2.635, "energy_above_hull_meV_per_atom": 10, "cohesive_energy_eV_per_atom": 6.02, "band_gap_eV": 2.87, "gap_is_direct": false, "least_direct_gap_eV": 2.91, "density_g_per_cm3": 6.12, "volume_Å3_per_atom": 13.44, "magnetic_order": "none", "formation_energy_with_spin_orbit_eV_per_atom": -2.577, "band_gap_with_spin_orbit_eV": 2.64, "least_direct_gap_with_spin_orbit_eV": 2.79, "dimensions_of_bonding": 3, "is_polar": true, "nearest_neighbours_Å": {"Ti–O": 1.82, "Nb–O": 1.85, "Bi–O": 2.18}, "neighbours": {"Bi1": "7 O at 2.26 to 2.79 Å", "Bi2": "6 O at 2.18 to 2.70 Å [1 more O at 3.05 Å]", "Ti1 and Ti2": "6 O at 1.82 to 2.23 Å [TiO₆ octahedron, uneven bonds, angles 75 to 105°]", "Nb1 and Nb2": "6 O at 1.85 to 2.21 Å [NbO₆ octahedron, uneven bonds, angles 74 to 104°]", "O1 and O7": "1 Nb at 1.85 to 1.87 Å and 2 Bi (1 at 2.26 to 2.36 and 1 at 2.61 to 2.70 Å)", "O2 and O8": "1 Nb at 1.85 to 1.87 Å, 1 Ti at 2.13 to 2.15 Å and 1 Bi at 2.41 to 2.47 Å", "O3": "2 Ti at 1.99 and 2.03 Å, 1 Nb at 2.17 Å and 1 Bi at 2.79 Å", "O4 and O10": "2 Nb at 1.95 to 1.99 Å and 1 Ti at 2.10 to 2.23 Å", "O5 and O11": "1 Ti at 1.82 to 1.85 Å, 1 Nb at 2.19 to 2.21 Å and 1 Bi at 2.24 to 2.28 Å", "O6": "1 Ti at 1.86 Å and 2 Bi at 2.18 and 2.40 Å", "O9": "2 Ti at 1.92 and 1.95 Å and 1 Nb at 2.13 Å", "O12": "1 Ti at 1.83 Å and 2 Bi at 2.21 and 2.59 Å"}, "shortest_distances_of_other_pairs_Å": {"Ti–Nb": 3.13, "Bi–Ti": 3.55, "Ti–Ti": 3.7, "Bi–Nb": 3.73, "Nb–Nb": 3.73, "Bi–Bi": 3.74}, "lowest_mixture_of_other_formulas": [{"formula": "BiNbO4", "space_group": "Pnna", "share_of_atoms": 0.667, "formation_energy_eV_per_atom": -2.304, "structure_is_from": "the Materials Project"}, {"formula": "TiO2", "space_group": "I4_1/amd", "share_of_atoms": 0.333, "formation_energy_eV_per_atom": -3.326, "structure_is_from": "the Materials Project"}], "energy_above_that_mixture_meV_per_atom": 10}, "structure": {"cell": {"a": 5.286, "b": 6.944, "c": 7.569, "alpha": 67.96, "beta": 69.97, "gamma": 81.75}, "sites": [["Bi", "1a", 0, 0, 0], ["Bi", "1a", 0.4645, 0.9902, 0.5027], ["Ti", "1a", 0.0103, 0.3565, 0.2367], ["Ti", "1a", 0.5243, 0.3655, 0.7208], ["Nb", "1a", 0.4336, 0.5996, 0.2819], ["Nb", "1a", 0.9295, 0.5887, 0.7968], ["O", "1a", 0.0111, 0.849, 0.7804], ["O", "1a", 0.1565, 0.6586, 0.1667], ["O", "1a", 0.1975, 0.3765, 0.9472], ["O", "1a", 0.2458, 0.5778, 0.5661], ["O", "1a", 0.2853, 0.2934, 0.3489], ["O", "1a", 0.4188, 0.1124, 0.739], ["O", "1a", 0.5664, 0.8641, 0.188], ["O", "1a", 0.6477, 0.6586, 0.6898], ["O", "1a", 0.7082, 0.4281, 0.4384], ["O", "1a", 0.7355, 0.5167, 0.0835], ["O", "1a", 0.7966, 0.2865, 0.8293], ["O", "1a", 0.8782, 0.0978, 0.3176]], "relaxed_in": "r²SCAN", "before_relaxation": {"source": "a calculated one from the Materials Project", "space_group": "P1", "cell": {"a": 5.373, "b": 6.996, "c": 7.659, "alpha": 67.81, "beta": 69.69, "gamma": 81.72}, "sites": [["Bi", "1a", 0, 0, 0], ["Bi", "1a", 0.4639, 0.984, 0.5049], ["Ti", "1a", 0.0103, 0.3512, 0.2374], ["Ti", "1a", 0.5252, 0.3612, 0.7202], ["Nb", "1a", 0.4338, 0.5978, 0.2807], ["Nb", "1a", 0.93, 0.5861, 0.7956], ["O", "1a", 0.0177, 0.8476, 0.7764], ["O", "1a", 0.1601, 0.6604, 0.1639], ["O", "1a", 0.1972, 0.3705, 0.9471], ["O", "1a", 0.2488, 0.5756, 0.5655], ["O", "1a", 0.2814, 0.2903, 0.3487], ["O", "1a", 0.4188, 0.1067, 0.7424], ["O", "1a", 0.569, 0.8635, 0.1901], ["O", "1a", 0.649, 0.659, 0.6875], ["O", "1a", 0.7095, 0.4215, 0.4392], ["O", "1a", 0.7385, 0.5148, 0.0834], ["O", "1a", 0.7941, 0.284, 0.8285], ["O", "1a", 0.8801, 0.0928, 0.3142]]}}, "notes_on_the_results": {"notes": ["Through its 7 O, Bi1 shares edges with 2 Bi, 2 Ti and 1 Nb, and corners with 2 Ti and 3 Nb. Through its 6 O, Bi2 shares edges with 2 Bi, and corners with 4 Ti and 4 Nb. Through its 6 O, each Ti shares edges with 1 Bi and 3 Nb, and corners with 3 Bi and 2 Ti (Ti–O–Ti 146 to 152°). Through its 6 O, Nb1 shares edges with 3 Ti, and corners with 4 Bi and 2 Nb (Nb–O–Nb 144 to 155°). Through its 6 O, Nb2 shares edges with 1 Bi and 3 Ti, and corners with 3 Bi and 2 Nb (Nb–O–Nb 144 to 155°).", "The formation energy is relative to rhombohedral Bi, ω-Ti (lower in r²SCAN than its usual form), bcc Nb and O₂ molecules.", "The TiO₂ in the mixture lies 14 meV per atom below its usual form, which is in space group P4_2/mnm (COD 9001681).", "No moments survive from a start with parallel spins.", "The band gap is indirect, from a point near k = (0.14, 0.29, 0.46) to Γ. The least direct gap lies at Γ. Here k is in the reciprocal axes of the conventional cell.", "Without spin–orbit coupling, a wide gap in r²SCAN of an oxide of Bi is typically within about 10% of the measured edge of absorption."]}, "run_times": {"relaxation_and_ground_state": ["The learned potential PET-MAD, first guess at the structure, which DFT may not use (18 atoms): 13 s on 4 vCPUs (Intel Xeon).", "r²SCAN single point, 3 runs (18 atoms): from 18 s (36 k-points) to 65 s (175 k-points) on 4 vCPUs, summing to 1.8 min.", "r²SCAN relaxation (18 atoms, 45 k-points, 7 steps): 34 s on 4 vCPUs (AMD EPYC 9R45).", "r²SCAN single point with band energies, 3 runs (18 atoms, 45 k-points): from 12 s (bands at 30 k-points) to 20 s (bands at 155 k-points) on 16 vCPUs (AMD EPYC), summing to 48 s.", "r²SCAN+SOC single point with band energies, 2 runs (18 atoms, 36 k-points): 27 s (with a search for the band edges over many further k-points) and 32 s (bands at 11 k-points) on 16 vCPUs (AMD EPYC).", "Together these used 39 vCPU-minutes."]}}